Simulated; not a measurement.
{"formula": "Bi2Fe4O9", "space_group": "Pbam", "property": "relaxed structure and ground state", "method": {"name": "vdW-DF2", "program": "VASP 6.6.1", "in_general": "The crystal is relaxed with density functional theory in VASP, a plane-wave PAW code, using vdW-DF2, a nonlocal van der Waals functional, with spin. DFT starts from a learned potential's guess (PET-MAD or PET-OMat) where that lies near the starting structure, and from the starting structure too where the guess goes far. A few collinear magnetic orders are tried wherever a moment survives, and the relaxation keeps the starting symmetry unless such an order lowers it. All this is at 0 K, for perfectly ordered crystals, without zero-point energy, spin–orbit coupling or a Hubbard U. VASP gives the energies, forces and stresses, and our own optimiser moves the atoms and the cell, with the stress corrected for the finite cutoff.", "caveats": ["Spin–orbit coupling, which is left out, may narrow or close this gap. In our tests on 266 insulators with bismuth, pooled over methods from PBE and r²SCAN to hybrids and G₀W₀, it took 0.45 eV off the gap in the median, and up to 1.7.", "This functional's exchange is a GGA's, which makes a magnetic insulator's gap far too narrow, or closes it. In our test rev-vdW-DF2 gave NiCl₂ 1.0 eV, where HSE06 gave 4.2."]}, "notes": ["This functional's exchange is a GGA's, which makes a magnetic insulator's gap far too narrow, or closes it. In our test rev-vdW-DF2 gave NiCl₂ 1.0 eV, where HSE06 gave 4.2."], "structure": {"cell": {"a": 8.162, "b": 8.746, "c": 6.168}, "sites": [["Bi", "4g", 0.1834, 0.317, 0], ["Fe", "4e", 0, 0, 0.2627], ["Fe", "4h", 0.1464, 0.6585, 0.5], ["O", "2d", 0, 0.5, 0.5], ["O", "4g", 0.1518, 0.0629, 0], ["O", "4h", 0.1411, 0.0842, 0.5], ["O", "8i", 0.1217, 0.789, 0.2461]], "relaxed_in": "vdW-DF2", "starting_structure": "a measured one from the Crystallography Open Database", "before_relaxation": {"space_group": "Pbam", "cell": {"a": 7.905, "b": 8.428, "c": 6.005}, "sites": [["Bi", "4g", 0.1761, 0.3285, 0], ["Fe", "4e", 0, 0, 0.257], ["Fe", "4h", 0.149, 0.666, 0.5], ["O", "2d", 0, 0.5, 0.5], ["O", "4g", 0.143, 0.085, 0], ["O", "4h", 0.137, 0.082, 0.5], ["O", "8i", 0.127, 0.802, 0.243]]}}, "values": {"volume_Å3_per_atom": 14.68, "density_g_per_cm3": 5.92, "formation_energy_eV_per_atom": -1.527, "band_gap_eV": 0.65, "least_direct_gap_eV": 0.67, "magnetic_order": "antiferromagnetic", "net_spin_moment_μB_per_formula_unit": 0.0, "largest_atomic_spin_moment_μB": 3.55}, "measured": ["Measured at an unlisted temperature: a = 7.905 Å, b = 8.428 Å and c = 6.005 Å (Niizeki and Wachi, Zeitschrift für Kristallographie 127, 173, 1968; COD 9008148). The relaxed volume is 10.1% larger. In the measured cell, the relaxed fractional coordinates put every atom within 0.20 Å of its measured place."], "notes_on_the_results": {"notes": ["Relaxed Bi₂Fe₄O₉: space group Pbam, 30 atoms in the primitive cell, 14.68 Å³ per atom, 5.92 g/cm³", "Neighbours: Bi has 4 O (2 at 2.21, 1 at 2.24 and 1 at 2.54 Å) [BiO₄, all to one side, with angles of 73, 87, 88 and 155°]. Fe1 has 6 O (2 at 2.00, 2 at 2.10 and 2 at 2.11 Å) [FeO₆ octahedron, angles 80 to 97°]. Fe2 has 4 O (1 at 1.83, 1 at 1.85 and 2 at 1.95 Å) [FeO₄ tetrahedron]. O1 has 2 Fe at 1.83 Å (180° apart). O2 has 2 Fe at 2.11 Å and 2 Bi at 2.24 and 2.54 Å. O3 has 3 Fe (1 at 1.85 and 2 at 2.00 Å). O4 has 2 Fe at 1.95 and 2.10 Å and 1 Bi at 2.21 Å. The shortest Fe–Fe distance is 2.93 Å and Bi–Fe 3.44 Å.", "DFT ends in this structure both from the starting structure and from a learned potential's guess.", "Formation energy: −1.527 eV per atom, from rhombohedral Bi (space group R-3m), ferromagnetic bcc Fe (space group Im-3m) and O₂ molecules.", "Magnetism: antiferromagnetic, with no net moment. Spins are parallel out to 2.93 Å, and opposed in all of the Fe1–Fe1 pairs at 3.24 Å and in 3/4 of the Fe1–Fe2 pairs at 3.53 Å. The pairs that O bridges at over 140° are Fe–O–Fe at 3.66 Å (180°), all opposed. The moments within atomic spheres, whose radii are about 0.4 of each atom's shortest bond and so grow with it, are Fe1 ±3.55; Fe2 ±3.26 and ±3.15; O3 ±0.06; O4 ±0.18 and 0.00 μB.", "This is the lowest state found from 47 collinear starts. On one structure close to the final one, rougher runs with fewer k-points give the states these energies in meV per Fe, by the share of pairs that are opposed: this order (none of Fe1–Fe1 at 2.93 Å, all at 3.24 Å, 3/4 of Fe1–Fe2 at 3.53 Å, all of Fe2–Fe2 at 3.66 Å, none of Fe1–Fe2 at 5.65 Å and 1/4 at 5.69 Å), −417; none of Fe1–Fe1 at 2.93 Å, none at 3.24 Å, 3/4 of Fe1–Fe2 at 3.53 Å, all of Fe2–Fe2 at 3.66 Å, none of Fe1–Fe2 at 5.65 Å and 3/4 at 5.69 Å, −399; half of Fe1–Fe1 at 2.93 Å, half at 3.24 Å, 3/4 of Fe1–Fe2 at 3.53 Å, all of Fe2–Fe2 at 3.66 Å, 1/4 of Fe1–Fe2 at 5.65 Å and 3/4 at 5.69 Å, −386; parallel, 0. With each relaxed and with the full k-points, this state lies 226 meV per Fe below parallel spins. The list leaves out further states, from −363 up. In the list, the state at 0 is a metal.", "This order shifts atoms by up to 0.07 Å, which is averaged out in the structure above. Before that averaging, Fe1 has 6 O at 2.00 to 2.17 Å.", "Band gap (vdW-DF2): 0.65 eV, indirect. The least direct gap is 0.67 eV. That is in the zone of the magnetic cell, which is twice as large as the crystal's primitive cell and folds its bands. Spin–orbit coupling, which is left out, may narrow or close this gap. In our tests on 266 insulators with bismuth, pooled over methods from PBE and r²SCAN to hybrids and G₀W₀, it took 0.45 eV off the gap in the median, and up to 1.7."]}, "run_times": {"this_calculation": ["The learned potential PET-OMat, first guess at the structure, which DFT may not use (30 atoms): 10 s on 4 vCPUs (AMD EPYC).", "VASP, vdW-DF2 single point, 125 runs: from 2.9 min (30 atoms, 36 k-points, light settings) to 7.1 h (60 atoms, 24 k-points, spin-polarised, light settings) on 32 vCPUs, summing to 72 h.", "The learned potential PET-OMat, finite-difference Hessian to precondition DFT's relaxation, 19 runs: from 8 s (30 atoms) to 34 s (60 atoms) on 4 vCPUs, summing to 5.3 min.", "VASP, vdW-DF2 relaxation, 18 runs (spin-polarised): from 37 min (30 atoms, 24 k-points, 6 steps) to 4.6 h (60 atoms, 24 k-points, 10 steps) on 32 vCPUs, summing to 41 h.", "VASP, vdW-DF2 relaxation, unfinished (60 atoms, 24 k-points, spin-polarised): 5.0 h on 32 vCPUs (AMD EPYC).", "VASP, vdW-DF2 single point with band energies (60 atoms, 24 k-points, bands at 68 k-points, spin-polarised): 6.8 h on 32 vCPUs (AMD EPYC).", "Together these used 4002 vCPU-hours."]}}